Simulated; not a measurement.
{"material": "LuSi", "structure_type": "CrB type", "space_group": "Cmcm (63)", "method": "Plane-wave PAW DFT, on a perfect, fully ordered crystal. r²SCAN, PBEsol and RPBE each relaxed it at 0 K within its space group, and searched its primitive cell for a lower electronic or magnetic state. Each keeps its own lattice. The main method is r²SCAN, whose lattice and moments any further method takes, with no such search. Spin–orbit coupling is left out unless it's named. The linearised Boltzmann equation was solved with harmonic phonons and their couplings from density-functional perturbation theory. It leaves out thermal expansion, anharmonicity, defects, and scattering by other electrons or by spins. A mean resistivity is that of the mean conductivity. A mean free path is the Fermi surface's ρλ over the resistivity, unless it's weighted by the current.", "lab_check": "This method missed its lab check. At room temperature the main method differed from the measured phonon-limited resistivities of 10 compounds by a factor of 1.6 on average (7 too low). Studies of one compound can differ by 70%. It differed from 16 less certain values, most of which include defects' resistance, by a factor of 1.9 on average (15 too low).", "conventional_cell_by_method": {"r²SCAN": {"a_A": 4.1351, "b_A": 10.2317, "c_A": 3.7484}, "PBEsol": {"a_A": 4.096, "b_A": 10.1574, "c_A": 3.7213}, "RPBE": {"a_A": 4.1887, "b_A": 10.3639, "c_A": 3.7868}}, "primitive_cell_in_r²SCAN": {"vectors_A": [[2.0676, -5.1158, 0.0], [2.0676, 5.1158, 0.0], [0.0, 0.0, 3.7484]], "fractional_sites": [["Lu", 0.8596, 0.1404, 0.75], ["Lu", 0.1404, 0.8596, 0.25], ["Si", 0.5787, 0.4213, 0.75], ["Si", 0.4213, 0.5787, 0.25]]}, "by_method": {"r²SCAN": {"resistivity_uohm_cm": {"295 K": {"along a": 50.9, "along b": 30.6, "along c": 9.27, "mean": 18.7}, "373 K": {"along a": 66.7, "along b": 40.2, "along c": 12.1, "mean": 24.5}, "673 K": {"along a": 125.0, "along b": 75.6, "along c": 22.6, "mean": 45.8}}, "at_295_K": {"mean_free_path_nm": {"along a": 9.12, "along b": 10.2, "along c": 8.04}, "current_weighted_mean_free_path_nm": {"along a": 9.18, "along b": 10.5, "along c": 8.76}}, "on_the_0_K_Fermi_surface": {"electron_phonon_coupling": 0.272, "transport_coupling": {"along a": 0.288, "along b": 0.277, "along c": 0.329}, "log_mean_phonon_meV": 19.6, "squared_plasma_energy_eV2": {"along a": 5.97, "along b": 9.77, "along c": 38.7}}}, "PBEsol": {"resistivity_uohm_cm": {"295 K": {"along a": 48.6, "along b": 29.5, "along c": 9.14, "mean": 18.3}, "373 K": {"along a": 63.6, "along b": 38.7, "along c": 11.9, "mean": 23.9}, "673 K": {"along a": 120.0, "along b": 73.2, "along c": 22.3, "mean": 44.9}}, "at_295_K": {"mean_free_path_nm": {"along a": 9.05, "along b": 9.99, "along c": 7.98}, "current_weighted_mean_free_path_nm": {"along a": 9.12, "along b": 10.3, "along c": 8.68}}, "on_the_0_K_Fermi_surface": {"electron_phonon_coupling": 0.255, "transport_coupling": {"along a": 0.275, "along b": 0.261, "along c": 0.308}, "log_mean_phonon_meV": 19.1, "squared_plasma_energy_eV2": {"along a": 5.99, "along b": 9.56, "along c": 36.8}}}, "RPBE": {"resistivity_uohm_cm": {"295 K": {"along a": 54.2, "along b": 33.1, "along c": 9.92, "mean": 20.1}, "373 K": {"along a": 70.9, "along b": 43.3, "along c": 12.9, "mean": 26.2}, "673 K": {"along a": 132.0, "along b": 81.2, "along c": 24.1, "mean": 48.9}}, "at_295_K": {"mean_free_path_nm": {"along a": 8.32, "along b": 9.43, "along c": 7.67}, "current_weighted_mean_free_path_nm": {"along a": 8.43, "along b": 9.77, "along c": 8.26}}, "on_the_0_K_Fermi_surface": {"electron_phonon_coupling": 0.267, "transport_coupling": {"along a": 0.287, "along b": 0.271, "along c": 0.317}, "log_mean_phonon_meV": 18.8, "squared_plasma_energy_eV2": {"along a": 5.63, "along b": 8.95, "along c": 35.1}}}, "r²SCAN with spin–orbit coupling": {"resistivity_uohm_cm": {"295 K": {"along a": 51.4, "along b": 31.1, "along c": 9.42, "mean": 19.0}, "373 K": {"along a": 67.3, "along b": 40.8, "along c": 12.3, "mean": 24.8}, "673 K": {"along a": 126.0, "along b": 76.8, "along c": 22.9, "mean": 46.4}}, "at_295_K": {"mean_free_path_nm": {"along a": 8.89, "along b": 10.0, "along c": 7.93}, "current_weighted_mean_free_path_nm": {"along a": 8.98, "along b": 10.4, "along c": 8.63}}, "on_the_0_K_Fermi_surface": {"electron_phonon_coupling": 0.275, "transport_coupling": {"along a": 0.291, "along b": 0.279, "along c": 0.331}, "log_mean_phonon_meV": 19.6, "squared_plasma_energy_eV2": {"along a": 5.98, "along b": 9.71, "along c": 38.4}}}}, "mean_resistivity_at_295_K": {"range_across_methods_as_percent_of_their_mean": 9.3, "over_copper's_in_the_same_functional": {"r²SCAN": 11.3, "PBEsol": 11.3, "RPBE": 10.8, "r²SCAN with spin–orbit coupling": 11.5}}, "convergence_in_r²SCAN_at_295_K": {"meshes": {"electrons": [16, 16, 16], "phonons": [4, 4, 4], "scattering": [16, 16, 16]}, "compared_with": "only a scattering mesh of half the divisions", "largest_change_of_the_resistivity_along_an_axis_percent": -0.4}, "run_times": ["r²SCAN relaxation of the crystal, with a search for lower electronic states, in the DFT code (4 atoms): 104 s on 16 vCPUs (AMD EPYC).", "PBEsol relaxation of the crystal, with a search for lower electronic states, in the DFT code (4 atoms): 61 s on 32 vCPUs (AMD EPYC).", "RPBE relaxation of the crystal, with a search for lower electronic states, in the DFT code (4 atoms): 69 s on 32 vCPUs (AMD EPYC).", "r²SCAN phonons and phonon-limited resistivity, in the DFT code, 2 runs (4 atoms): 985 to 1,549 s each on 32 vCPUs (AMD EPYC).", "PBEsol phonons and phonon-limited resistivity, in the DFT code, 2 runs (4 atoms): 600 to 667 s each on 32 vCPUs (AMD EPYC).", "RPBE phonons and phonon-limited resistivity, in the DFT code, 2 runs (4 atoms): 462 to 570 s each on 32 vCPUs (AMD EPYC).", "r²SCAN with spin–orbit coupling phonons and phonon-limited resistivity, in the DFT code, 2 runs (4 atoms): 8,570 to 9,989 s each on 32 vCPUs (AMD EPYC)."]}